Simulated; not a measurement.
{"formula": "KNa2PuBr6", "space_group": "R3", "property": "electric field gradients and quadrupole couplings", "method": {"name": "r²SCAN+U (U = 1 eV on Pu)", "program": "dft", "known_error": "In our tests on 74 crystals, none a known magnet or with a U, 83 quadrupole couplings lay typically 10% from the measured ones, but small ones can be far off, and in four salts with nearly degenerate d orbitals Fe's Mössbauer splittings were mostly 1.6 to 3 times too large."}, "notes": ["The gradients are for atoms at rest. Vzz is the tensor's principal value of largest size. A coupling is the size of eQVzz/h, for the isotope's tabulated quadrupole moment Q (Stone, IAEA, INDC(NDS)-0833, 2021). A site's number counts its element's sites in the structure's order.", "Spin–orbit coupling is left out, which can move the gradients at and beside Pu. In our tests it moved some heavy elements' by next to nothing, and Bi's in Bi₂Se₃ by over half.", "The remaining notes are on the crystal's structure and ground state.", "With spin–orbit coupling a gap in r²SCAN+U is usually too narrow, so it needn't be nearer the real one than the gap without.", "r²SCAN+U can choose the wrong magnetic order, or give one to a crystal that really has none."], "caution": "Some of these results are doubtful; see the notes after them.", "structure": {"cell": {"a": 7.563, "c": 20.642}, "sites": [["K", "3a", 0, 0, 0], ["Na", "3a", 0, 0, 0.1969], ["Na", "3a", 0, 0, 0.7086], ["Pu", "3a", 0, 0, 0.5152], ["Br", "9b", 0.0095, 0.3297, 0.1106], ["Br", "9b", 0.0656, 0.7117, 0.2724]], "relaxed_in": "r²SCAN+U (U = 1 eV on Pu)", "starting_structure": "a calculated one from the Alexandria database"}, "values": {"sites": {"K": {"Vzz_1e21_V_per_m2": 0.55, "asymmetry": 0.16, "isotope": "39K", "quadrupole_coupling_size_MHz": 0.806, "highest_NQR_line_MHz": 0.405}, "Na1": {"Vzz_1e21_V_per_m2": 0.093, "asymmetry": 0.45, "isotope": "23Na", "quadrupole_coupling_size_MHz": 0.233, "highest_NQR_line_MHz": 0.12}, "Na2": {"Vzz_1e21_V_per_m2": -0.025, "asymmetry": 0.87, "isotope": "23Na", "quadrupole_coupling_size_MHz": 0.062, "highest_NQR_line_MHz": 0.035}, "Pu": {"Vzz_1e21_V_per_m2": null}, "Br1": {"Vzz_1e21_V_per_m2": 8.75, "asymmetry": 0.72, "Vzz_axis": "towards a neighbouring Pu", "isotope": "79Br", "quadrupole_coupling_size_MHz": 65.3, "highest_NQR_line_MHz": 35.3}, "Br2": {"Vzz_1e21_V_per_m2": 7.41, "asymmetry": 0.79, "isotope": "79Br", "quadrupole_coupling_size_MHz": 55.3, "highest_NQR_line_MHz": 30.4}}}, "ground_state": {"method": "r²SCAN+U", "program": "dft", "energy_above_hull_meV_per_atom": 22, "magnetic_order": "ferromagnetic", "kind_of_order_is_decided_in_this_method": false}, "notes_on_the_results": {"notes": ["In 10²¹ V/m², Vzz comes out as +5.6 (asymmetry 0.68) at Pu. That isn't given as a value, since the f shell may be partly filled, and this calculation can't be relied on for which of its orbitals are filled.", "By Löwdin's projections, Br1's p orbital along the axis of Vzz holds 1.79 electrons, and the two across it 1.88 each on average; Br2's p orbital along the axis of Vzz holds 1.79 electrons, and the two across it 1.88 each on average. These counts move charge from anions to cations, so they compare only between sites with like neighbours, and to about 0.03 electron. In our tests an imbalance of under 0.2 electron followed the gradient poorly.", "The gradients are those of the magnetic state, whose order, uneven filling of the orbitals or slight distortion can give a site a gradient or an asymmetry that the structure's symmetry forbids. Where it makes a site's atoms differ, the largest is given. Vzz runs from +6.81 to +8.75 at Br1 and from −5.69 to +7.41 at Br2. An NQR line leaves out the hyperfine field of that order, which would split it.", "Where the asymmetry is near 1, Vzz's sign and axis say little.", "The remaining notes are on the crystal's structure and ground state.", "The ground state's moments on plutonium are the spins alone, without the orbital moments that spin–orbit coupling brings. The real moments on plutonium, and their order, may be quite different, or they may vanish.", "The magnetic order is undecided, since the lowest states are too close to rank with confidence. The spins lie 7.6 Å or more apart and hardly couple, so they would be paramagnetic at all but the lowest temperatures.", "An order of the f orbitals shifts atoms by up to 0.03 Å, which is averaged out in the structure that is given.", "The electrons with a U may settle in several states, and this is the lowest that a search found in this cell."]}, "run_times": {"this_property": ["r²SCAN+U single point with electric field gradients (10 atoms, 144 k-points, spin-polarised): 37 s on 16 vCPUs (AMD EPYC).", "r²SCAN+U single point (10 atoms, 144 k-points, spin-polarised): 1.9 min on 16 vCPUs (Intel Xeon).", "Together these used 41 vCPU-minutes."]}}